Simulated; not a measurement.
{"formula": "VCrRuAl", "space_group": "F-43m", "property": "magnetic ground state among collinear orders", "method": {"name": "r²SCAN", "program": "dft", "known_error": "On metals of V to Ni other than oxides and halides in our tests, it told rightly whether a magnet has a net moment or is an antiferromagnet in 82 of 96, made strong magnets' net moments 14% too large on average, and gave moments to 13 of 22 that have no magnetic order. Its competing phases and elements may have used any of our builds. Put on one zero, their energies agreed within 0.13 meV per atom in nine of ten, but about one magnetic run in fifty ended in another state."}, "notes": ["The moments are spins alone, and a site's is that within a sphere whose radius is about 0.4 of its atom's shortest bond.", "Moments that are too large can reverse the polarisation's sign, as they do in iron.", "r²SCAN puts the magnetic metals Cr, Fe and Co too low in energy beside many of their compounds, so one that has been made can seem unstable, most of all where that element is among its competing phases.", "In our tests r²SCAN made most magnetic metals' net moments too large, a few by over half. A weak moment can be several times too large, and even a large one may not be real."], "caution": "Some of these results are doubtful; see the notes after them.", "structure": {"cell": {"a": 5.993}, "sites": [["V", "4a", 0, 0, 0], ["Cr", "4c", 0.25, 0.25, 0.25], ["Ru", "4d", 0.75, 0.75, 0.75], ["Al", "4b", 0.5, 0.5, 0.5]], "relaxed_in": "r²SCAN", "starting_structure": "a calculated one from the Open Quantum Materials Database"}, "values": {"magnetic_order": "ferrimagnetic", "kind_of_order_is_decided_in_this_method": true, "net_moment_μB_per_formula_unit": 2.0, "magnetisation_T": 0.43, "site_moments_μB": {"V": -1.09, "Cr": 2.63, "Ru": 0.33}, "spin_polarisation_at_fermi_level_percent": -99, "list_of_orders": [{"order": "the ground state's order (spins opposed in all of the Cr–V pairs at 2.59 Å, none of the V–V pairs at 4.24 Å and none of the Cr–Cr pairs at 4.24 Å)", "energy_meV_per_magnetic_atom": 0}, {"order": "spins opposed in 3/4 of the Cr–V pairs at 2.59 Å, none of the V–V pairs at 4.24 Å and half of the Cr–Cr pairs at 4.24 Å (0.8 μB on V)", "energy_meV_per_magnetic_atom": 92}, {"order": "spins opposed in 3/4 of the Cr–V pairs at 2.59 Å, half of the V–V pairs at 4.24 Å and half of the Cr–Cr pairs at 4.24 Å (0.5 μB on V)", "energy_meV_per_magnetic_atom": 115}]}, "ground_state": {"method": "r²SCAN", "program": "dft", "energy_above_hull_meV_per_atom": 34}, "notes_on_the_results": {"notes": ["By their coarse meshes of k-points, the list's energies can be several meV off.", "The polarisation is averaged over about 0.1 eV, and is negative since it favours the minority spin.", "Spins are opposed in all of the Cr–V pairs at 2.59 Å.", "This is the lowest state found from nine collinear starts. The list's distances and energies, per V or Cr atom, are from rougher runs with fewer k-points, on the structure relaxed from parallel spins. Some spins of a parallel start turned over by themselves, so there is no relaxed parallel state to compare with. The list leaves out further states, from +143 up.", "The majority spin has a gap of 0.51 eV, with the Fermi level within 0.05 eV of its lower edge."]}}